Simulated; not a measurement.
{"formula": "AlAsO4", "space_group": "P3_121", "property": "spin–orbit splittings at the band edges", "method": {"name": "r²SCAN with spin–orbit coupling", "program": "dft", "known_error": "In our tests on 11 semiconductors with no atom heavier than tellurium, r²SCAN's split-off energies were typically 5% under the measured ones (in Carrier and Wei, arXiv:cond-mat/0403409), while its gaps are usually too narrow, and its spin splittings have had only one test against measurement (Sakano et al., arXiv:1205.3005)."}, "notes": ["The bands, and so the gap, were made self-consistent with spin–orbit coupling, with no atom moved.", "The remaining notes are on the crystal's structure and ground state.", "The gap in r²SCAN is typically 20 to 30% too narrow, by our tests."], "structure": {"cell": {"a": 5.035, "c": 11.265}, "sites": [["Al", "3a", 0.4576, 0, "1/3"], ["As", "3b", 0.4557, 0, "5/6"], ["O", "6c", 0.1087, 0.7019, 0.2809], ["O", "6c", 0.1178, 0.7138, 0.7866]], "relaxed_in": "r²SCAN", "starting_structure": "a measured one from the Crystallography Open Database"}, "values": {"r²SCAN_gap_without_the_coupling_eV": 5.03, "r²SCAN_gap_with_the_coupling_eV": 5.03, "valence_top_at": "K", "conduction_bottom_at": "Γ", "valence_spin_splitting_meV": 0, "conduction_spin_splitting_meV": 0, "conduction_spin_splitting_coefficient_α_eV_Å": "under 0.05"}, "ground_state": {"method": "r²SCAN", "program": "dft", "energy_above_hull_meV_per_atom": 0, "magnetic_order": "none"}, "notes_on_the_results": {"notes": ["Without the coupling, neither edge is a threefold level that lies clear of the other bands, so no split-off energy is given.", "Spins at the valence edge: the band's two branches lie within 1 meV of each other. The edge is a valley away from the k-points at which time reversal makes them meet, so it has no Rashba coefficient.", "Spins at the conduction edge: the band's two branches lie within 1 meV of each other. Near Γ they have no splitting that is linear in k, or one with a coefficient under 0.05 eV Å."]}, "run_times": {"this_property": ["r²SCAN+SOC single point with band energies (18 atoms, 50 k-points, with a search for the band edges): 4.3 min on 16 vCPUs (Intel Xeon)."]}}